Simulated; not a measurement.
{"formula": "RbTiICl4", "space_group": "C2/m", "property": "electric field gradients and quadrupole couplings", "method": {"name": "r²SCAN+rVV10", "program": "dft", "known_error": "In our tests on 74 crystals, 83 quadrupole couplings of various elements lay typically 10% from the measured ones, and within 25% four times in five, though small ones can be far off."}, "notes": ["The gradients are for atoms at rest. Vzz is the tensor's principal value of largest size. A coupling is the size of eQVzz/h, for the isotope's tabulated quadrupole moment Q (Stone, IAEA, INDC(NDS)-0833, 2021). A site's number counts its element's sites in the structure's order.", "Spin–orbit coupling is left out, which can move the gradients at and beside I. In our tests it moved some heavy elements' by next to nothing, and Bi's in Bi₂Se₃ by over half.", "The remaining notes are on the crystal's structure and ground state.", "The gap of a halide in r²SCAN+rVV10 is typically 25 to 35% too narrow, by our tests.", "With spin–orbit coupling a gap in r²SCAN+rVV10 is usually too narrow, so it needn't be nearer the real one than the gap without."], "values": {"sites": {"Rb": {"Vzz_1e21_V_per_m2": -2.18, "asymmetry": 0.31, "isotope": "87Rb", "quadrupole_coupling_size_MHz": 7.02, "highest_NQR_line_MHz": 3.57}, "Ti": {"Vzz_1e21_V_per_m2": -1.3, "asymmetry": 0.16, "isotope": "49Ti", "quadrupole_coupling_size_MHz": 7.79, "highest_NQR_line_MHz": 1.67}, "I": {"Vzz_1e21_V_per_m2": 28.6, "asymmetry": 0.31, "isotope": "127I", "quadrupole_coupling_size_MHz": 476, "highest_NQR_line_MHz": 140}, "Cl1": {"Vzz_1e21_V_per_m2": 8.02, "asymmetry": 0.07, "Vzz_axis": "towards a neighbouring Ti", "isotope": "35Cl", "quadrupole_coupling_size_MHz": 15.8, "highest_NQR_line_MHz": 7.93}, "Cl2": {"Vzz_1e21_V_per_m2": 8.49, "asymmetry": 0.65, "Vzz_axis": "towards a neighbouring Ti", "isotope": "35Cl", "quadrupole_coupling_size_MHz": 16.8, "highest_NQR_line_MHz": 8.95}, "Cl3": {"Vzz_1e21_V_per_m2": 7.82, "asymmetry": 0.54, "Vzz_axis": "towards a neighbouring Ti", "isotope": "35Cl", "quadrupole_coupling_size_MHz": 15.4, "highest_NQR_line_MHz": 8.09}}}, "structure": {"cell": {"a": 15.03, "b": 7.321, "c": 9.674, "beta": 113.36}, "sites": [["Rb", "4i", 0.175, 0, 0.2522], ["Ti", "4i", 0.1755, 0, 0.773], ["I", "4i", 0.3258, 0, 0.6677], ["Cl", "4i", 0.0611, 0, 0.8774], ["Cl", "4i", 0.2941, 0, 1.0043], ["Cl", "8j", 0.1171, 0.2541, 0.6449]], "relaxed_in": "r²SCAN+rVV10", "starting_structure": "a calculated one from the Alexandria database"}, "ground_state": {"method": "r²SCAN+rVV10", "program": "dft", "energy_above_hull_meV_per_atom": 78, "magnetic_order": "none"}, "notes_on_the_results": {"notes": ["By Löwdin's projections, Cl1's p orbital along the axis of Vzz holds 1.73 electrons, and the two across it 1.89 each on average; Cl2's p orbital along the axis of Vzz holds 1.68 electrons, and the two across it 1.86 each on average; Cl3's p orbital along the axis of Vzz holds 1.68 electrons, and the two across it 1.85 each on average. These counts move charge from anions to cations, so they compare only between sites with like neighbours, and to about 0.03 electron. In our tests an imbalance of under 0.2 electron followed the gradient poorly."]}, "run_times": {"this_property": ["r²SCAN+rVV10 single point with electric field gradients (14 atoms, 100 k-points): 12 s on 16 vCPUs (Intel Xeon).", "r²SCAN+rVV10 single point (14 atoms, 100 k-points): 18 s on 16 vCPUs (Intel Xeon).", "Together these used 8.0 vCPU-minutes."]}}